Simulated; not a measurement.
{"formula": "SrSc2O4", "space_group": "Pnma", "property": "large polarons", "method": {"name": "r²SCAN, by Fröhlich's model and Feynman's solution of it, from the band masses, the Born charges and the vibrations at Γ", "program": "our DFT code", "known_error": "In our tests on six simple semiconductors and halides, the electrons' coupling lay within 20% of the value that follows from measurements in five (listed by Devreese, arXiv:cond-mat/0004497) and was half of it in CuCl (whose measured phonon we took from memory), and holes, edges of d or f bands and compounds of Pb, Bi or Po weren't tested."}, "notes": ["Masses are in electron masses, at the polar phonons' energy from each band edge, and α is the Fröhlich coupling. The model leaves out short-range forces, which can trap a carrier whatever its α.", "The remaining notes are on the crystal's structure and ground state.", "The gap in r²SCAN is typically 20 to 30% too narrow, by our tests."], "caution": "The crystal's structure or ground state is in some doubt; see the notes after the results.", "values": {"electron_frohlich_coupling": 2.41, "electron_polaron_binding_meV": 191, "electron_polaron_mass_m_e": 1.5, "hole_frohlich_coupling": 4.24, "hole_polaron_binding_meV": 348, "hole_polaron_mass_m_e": null, "mean_longitudinal_polar_phonon_meV": 77}, "structure": {"cell": {"a": 9.696, "b": 3.186, "c": 11.296}, "sites": [["Sr", "4c", 0.2447, 0.25, 0.1536], ["Sc", "4c", 0.0697, 0.25, 0.39], ["Sc", "4c", 0.0787, 0.25, 0.8939], ["O", "4c", 0.0745, 0.25, 0.5738], ["O", "4c", 0.2925, 0.25, 0.8403], ["O", "4c", 0.3834, 0.25, 0.5204], ["O", "4c", 0.4783, 0.25, 0.2834]], "relaxed_in": "r²SCAN", "starting_structure": "a calculated one from the Alexandria database"}, "ground_state": {"method": "r²SCAN", "program": "our DFT code", "energy_above_hull_meV_per_atom": 0, "magnetic_order": "none"}, "notes_on_the_results": {"notes": ["ε∞ is 4.19 and ε₀ is 18.5, and 1/ε∞ − 1/ε₀, as a mean over directions, is 0.184. The longitudinal polar modes that screen most lie at about 81 meV.", "Electrons, at Γ: the conductivity mass is 0.91, and α uses ⟨√m⟩² = 0.95. Summed over the polar modes, α is 2.41, and with a mean phonon of 77 meV the length √(ħ/2mω) is 7.2 Å. The polaron is bound by 191 meV, and its mass is 1.5. By direction and band, the masses run from about 0.54 to 1.6 or more, so one mass stands for them only roughly.", "Holes, at Γ: the conductivity mass is 2.6, and α uses ⟨√m⟩² = 3.0, over 2 bands. Summed over the polar modes, α is 4.24, and with a mean phonon of 77 meV the length √(ħ/2mω) is 4.1 Å. The polaron is bound by 348 meV, and its mass is 7.8. The bands' mixing, which is left out, would make the polaron heavier. By direction and band, the masses run from about 1.1 to 8.4 or more, so one mass stands for them only roughly. So heavy a carrier, with so short a length, may really be a small polaron, which this model doesn't describe. The band is no ellipsoid, and by a rough estimate its warping could change the polaron's mass by over a fifth. So the polaron's mass counts as no value.", "Each band within 0.12 eV of an edge is calculated out to 0.4 Å⁻¹ from it, and interpolated smoothly between the calculated directions. The conductivity mass is from the carriers' mean squared speed in those bands, by Boltzmann's weights. Their kT is set to two fifths of the phonons' energy, so that a parabolic band's current would be carried at that energy.", "For the coupling and the range of masses, a band is taken as a parabola in each direction, which understates α and the polaron's mass where it flattens further out. Where it doesn't reach the phonons' energy, the parabola is fitted where it comes nearest to that, and is rough. In the coupling, a split-off band counts by its Boltzmann factor at 300 K, or is left out if it's over 0.04 eV away and flat in some direction. A polaron's mass is the conductivity mass times the factor that Feynman's whole solution gives for the ellipsoid that best fits its band.", "The remaining notes are on the crystal's structure and ground state.", "Only estimates put some other structures of this formula higher, so one may still be lower. They rest partly on a stored DFT result in ABINIT's r²SCAN, shifted by a fit to the scale of our DFT code's r²SCAN, and partly on a structure that a learned potential relaxed, and DFT didn't."]}, "run_times": {"this_property": ["Our DFT code, r²SCAN DFPT Γ-point phonons, permittivity and Born charges with their ground state (28 atoms, 24 k-points, 160-point k-mesh for the field's response in a reduced basis): 16 min on 16 vCPUs (AMD EPYC).", "Our DFT code, r²SCAN single point with band energies (28 atoms, 24 k-points, bands at 56 k-points): 13 s on 16 vCPUs (AMD EPYC).", "Together these used 4.3 vCPU-hours."]}}